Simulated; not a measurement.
{"formula": "Gd2HfO5", "space_group": "C2/c", "property": "magnetic ordering temperature, exchange couplings and magnons", "method": {"name": "r²SCAN fit to collinear orders' energies, with a classical Monte Carlo", "program": "The DFT code and UppASD 6.0.2", "known_error": "Our tests had too few crystals with such spins to give its error."}, "notes": ["These values belong to the calculated collinear order, which may well not be the real one, and another order would have others.", "The couplings are from the energies of collinear orders, with the relaxed crystal held. 25 runs were made, in cells of up to 32 atoms. The k-meshes have 18 to 36 points.", "The magnons are from linear spin-wave theory without anisotropy.", "The Curie–Weiss temperature is much rougher than an ordering temperature, and can have the wrong sign where couplings compete.", "A coupling's neighbours are the number of such pairs that an atom of its first site has, on average.", "With the same couplings, quantum spins S would have mean-field and Curie–Weiss temperatures (S + 1)/S times as large as these classical ones.", "The model leaves out the spins' dipolar energy, which matters where they order at a few kelvin.", "The values leave out spin–orbit coupling.", "The remaining notes are on the crystal's structure and ground state.", "The gap in r²SCAN is typically 20 to 30% too narrow, by our tests.", "r²SCAN can choose the wrong magnetic order, or give one to a crystal that really has none."], "caution": "The crystal's structure or ground state is in some doubt; see the notes after the results.", "structure": {"cell": {"a": 12.011, "b": 5.507, "c": 7.67, "beta": 113.87}, "sites": [["Gd", "8f", 0.1426, 0.4878, 0.2624], ["Hf", "4a", 0, 0, 0], ["O", "4e", 0, 0.1704, 0.25], ["O", "8f", 0.0761, 0.3221, 0.9624], ["O", "8f", 0.1711, 0.1599, 0.6421]], "relaxed_in": "r²SCAN", "starting_structure": "a calculated one from the Alexandria database"}, "values": {"neel_temperature_K": 3.6, "mean_field_temperature_K": 6.3, "curie_weiss_temperature_K": -8.1, "model_keeps_the_order": true, "magnon_bandwidth_meV": 0.53, "fastest_magnon_speed_km_per_s": 0.22, "slowest_magnon_speed_km_per_s": 0.07, "mean_spins_with_what_they_induce_μB": {"Gd": 7.0}, "chief_couplings": [{"pair": "Gd–Gd", "distance_Å": 3.35, "neighbours": 1, "spins": "opposed", "J_meV": -0.59}, {"pair": "Gd–Gd", "distance_Å": 3.83, "neighbours": 4, "spins": "opposed", "J_meV": -0.33}, {"pair": "Gd–Gd", "distance_Å": 4.1, "neighbours": 1, "spins": "parallel", "J_meV": -0.11}, {"pair": "Gd–Gd", "distance_Å": 4.38, "neighbours": 1, "spins": "parallel", "J_meV": -0.07}, {"pair": "Gd–Gd", "distance_Å": 4.55, "neighbours": 1, "spins": "parallel", "J_meV": -0.05}, {"pair": "Gd–Gd", "distance_Å": 5.93, "neighbours": 1, "spins": "parallel", "J_meV": -0.02}, {"pair": "Gd–Gd", "distance_Å": 6.24, "neighbours": 2, "spins": "opposed", "J_meV": 0.0}, {"pair": "Gd–Gd", "distance_Å": 6.36, "neighbours": 2, "spins": "opposed", "J_meV": 0.02}, {"pair": "Gd–Gd", "distance_Å": 6.45, "neighbours": 2, "spins": "opposed", "J_meV": 0.0}, {"pair": "Gd–Gd", "distance_Å": 6.6, "neighbours": 6, "spins": "33% opposed", "J_meV": {"from": -0.01, "to": 0.02}}]}, "ground_state": {"method": "r²SCAN", "program": "dft", "energy_above_hull_meV_per_atom": 60, "magnetic_order": "antiferromagnetic"}, "notes_on_the_results": {"notes": ["They are fitted to E = −Σ J e·e over pairs of unit vectors, so a positive J favours parallel spins. There are 16 couplings, out to 6.6 Å, which take in those of longer bonds. Of the couplings, 3 are too small to tell from none, and taken as none. The fit misses the energies by 0.00 meV per spin, where those energies span 1.9 meV per spin.", "All of one atom's couplings add up to: Gd +1.62 meV. In such a sum each counts as positive where it favours this order. In the model, parallel spins lie 1.9 meV per spin above this order, with the structure held.", "In the model this order is stable against every small turn, so no spiral, canting or other order lies lower.", "The remaining notes are on the crystal's structure and ground state.", "Another structure of this formula, one from the Materials Project in space group Pnma, lies 11 meV per atom below the crystal."]}, "run_times": {"this_property": ["r²SCAN single point, 4 runs (16 atoms, 36 k-points, spin-polarised): 32 to 48 s each on 4 vCPUs (AMD EPYC), summing to 2.7 min.", "r²SCAN single point, 21 runs (32 atoms, spin-polarised): from 13 s to 53 s (both of those: 18 k-points) on 16 vCPUs (AMD EPYC), summing to 8.1 min.", "UppASD, classical Heisenberg Monte Carlo temperature scan with the model's ground state and spin waves (4 spins and 42 couplings per cell, supercells of some thousands of spins): 23 s on 16 vCPUs (AMD EPYC).", "Together these used 2.4 vCPU-hours."]}}